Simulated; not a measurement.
{"material": "amorphous Al₅₅Mg₂₁Si₁₈Ca₆ oxide", "family": "silicate glasses and oxynitrides", "design": {"base": "Al", "second": "Si", "second_percent": 18, "third": "Ca", "third_percent": 6, "fourth": "Mg", "fourth_percent": 21, "nitrogen": 0}, "nominal_atomic_percent": {"Al": 22.4, "Ca": 2.44, "Mg": 8.55, "O": 59.27, "Si": 7.33}, "method": "One cell of this glass, which learned potentials quenched from the melt and DFT then relaxed. One cell's values scatter about the glass's. Springs kept the hot anions from pairing. So fast a quench leaves more disorder than a real glass has, and the composition may really crystallise or unmix. VASP then calculated the cells in r²SCAN+rVV10 at one k-point, without spin. A cell counts as relaxed if no force is over 0.15 eV/Å. A learned potential proposes how the ions follow a strain or a field, and directions in which it slides are pinned. That can leave one cell's modulus a fifth too high. The moduli are Voigt's averages, an upper bound. Neighbours are counted within 1.32 times the cation's usual distance to its three nearest anions, and their means are over the cations. The mean bond length averages each kind of bond's median. The formation energy is from the elements' crystals and molecules, whose runs had their own cutoff and k-meshes, with no correction. The electrons' responses are plain r²SCAN's. The spectrum is of independent electrons on a finer mesh, with the empty bands raised by HSE06's shift. Tauc's line is fitted where α is 30,000 to 200,000 per cm, and no gap is given where it ends well below the cells' lowest transitions. The index is at 633 nm, from ε∞ in a finite field, with that spectrum's dispersion.", "check_against_measurements": {"summary": "Against measurements on dense films and bulk glasses of oxides and oxynitrides, this method's mean error, and its root-mean-square error in a change, were: density 1% low and 5% (45 cases); Young's modulus 18% low and 21% (29 cases); index 1% high and 3% (34 cases); dielectric constant κ 3% low and 37% (76 cases); Tauc gap 13% low and 23% (31 cases, and 1 with no value). Over amorphous materials of all sorts, they were 1% high and 2% for 50 bond lengths, and 1% high and 13% for 53 coordination numbers. No formation energy or thermal conductivity was compared.", "properties": {"density": {"bar": "met", "least_change_taken_as_resolved": "12%"}, "Young's modulus": {"bar": "missed, with an error in a change of 21% (23% among films), against a bar of 11% and 64% for predicting no change", "least_change_taken_as_resolved": "26%"}, "refractive index": {"bar": "missed, with an error in a change of 4.1% among films, against a bar of 3.5% and 19% for predicting no change", "least_change_taken_as_resolved": "7%"}, "dielectric constant κ": {"bar": "missed, with an error in a change of 37% (45% among films), against a bar of 15% and 90% for predicting no change", "least_change_taken_as_resolved": "45%"}, "Tauc gap": {"bar": "missed, with an error in a change of 23%, against a bar of 9% and 39% for predicting no change", "least_change_taken_as_resolved": "26%"}, "mean bond length": {"bar": "missed, with an error in a change of 2.7% among films, against a bar of 2% and 22% for predicting no change", "least_change_taken_as_resolved": "4%"}, "mean coordination number": {"bar": "missed, with an error in a change of 13% (15% among films), against a bar of 10% and 69% for predicting no change", "least_change_taken_as_resolved": "17%"}}}, "atoms_in_the_cell": {"Al": 22, "Ca": 2, "Mg": 8, "O": 57, "Si": 7}, "density_g_per_cm3": 2.884, "youngs_modulus_gpa": 113.968, "mean_coordination": 4.487, "mean_bond_length_angstrom": 1.861, "formation_energy_ev_per_atom": -3.15, "bulk_modulus_gpa": 78.829, "shear_modulus_gpa": 45.26, "failures": [], "structure_from_the_learned_potential": {"cubic_cell_side_angstrom": 10.457, "positions_angstrom": {"Al": [[4.078, 8.457, 8.363], [0.349, 4.588, 4.718], [10.362, 6.119, 10.27], [7.143, 0.077, 8.507], [0.477, 0.569, 9.75], [5.775, 3.33, 3.689], [9.779, 7.284, 2.606], [8.918, 9.89, 0.777], [5.139, 2.348, 9.037], [6.656, 7.154, 6.729], [3.048, 1.696, 0.827], [1.519, 10.012, 7.038], [4.095, 7.353, 0.301], [0.68, 3.154, 9.548], [2.852, 0.618, 3.854], [7.462, 10.359, 5.456], [0.043, 1.553, 5.304], [4.911, 10.066, 10.373], [8.097, 5.963, 8.422], [7.511, 7.172, 0.803], [10.403, 9.606, 4.401], [4.775, 9.014, 2.797]], "Ca": [[7.785, 4.183, 5.855], [1.667, 5.06, 1.998]], "Mg": [[8.168, 2.188, 10.346], [4.456, 6.36, 2.937], [9.346, 9.027, 7.903], [1.691, 8.995, 1.6], [4.573, 5.557, 7.915], [2.467, 2.85, 6.779], [4.685, 9.215, 5.877], [1.232, 7.27, 4.868]], "O": [[4.323, 2.224, 7.48], [5.762, 0.419, 6.148], [5.876, 4.54, 1.618], [0.45, 6.468, 8.636], [6.782, 1.77, 8.995], [0.617, 8.916, 5.919], [5.92, 7.701, 3.287], [5.971, 2.864, 5.406], [6.893, 10.44, 3.75], [5.609, 10.04, 1.576], [6.556, 5.514, 7.702], [9.858, 1.958, 9.468], [0.643, 8.474, 3.258], [7.979, 6.087, 2.164], [8.154, 7.512, 7.61], [0.605, 9.827, 8.51], [3.582, 8.019, 1.978], [4.517, 4.563, 3.869], [3.748, 6.84, 9.094], [1.978, 3.982, 4.396], [8.378, 9.863, 9.587], [3.731, 5.733, 1.089], [9.201, 0.372, 4.888], [4.978, 7.596, 7.002], [7.063, 6.247, 5.184], [3.529, 4.635, 6.436], [1.184, 1.3, 6.655], [4.441, 1.299, 10.27], [6.798, 8.643, 5.519], [9.188, 4.776, 7.69], [5.872, 7.437, 0.405], [3.904, 9.669, 4.156], [7.424, 3.931, 3.524], [0.543, 4.501, 0.158], [5.698, 1.993, 2.575], [3.602, 1.747, 5.06], [8.764, 7.991, 4.0], [3.173, 9.477, 7.198], [0.624, 5.708, 6.08], [3.393, 3.319, 1.367], [0.197, 10.176, 0.799], [1.189, 3.901, 7.993], [8.56, 6.315, 10.064], [8.291, 3.732, 0.914], [2.816, 0.528, 2.079], [1.104, 0.605, 4.167], [7.913, 0.814, 1.388], [8.61, 8.363, 1.488], [1.798, 1.814, 10.038], [2.96, 6.423, 4.363], [9.895, 3.192, 5.173], [3.53, 9.04, 10.125], [4.799, 3.994, 9.637], [0.054, 5.808, 3.519], [0.502, 7.017, 1.169], [5.631, 9.645, 8.827], [8.114, 10.379, 7.094]], "Si": [[4.933, 1.779, 6.014], [7.53, 4.523, 2.017], [7.228, 7.603, 4.299], [6.614, 0.697, 2.37], [3.265, 4.905, 4.879], [4.501, 4.339, 0.748], [0.307, 5.248, 7.601]]}}, "structure_relaxed_by_dft": {"cubic_cell_side_angstrom": 10.441, "positions_angstrom": {"Al": [[4.056, 8.429, 8.346], [0.347, 4.588, 4.698], [10.357, 6.124, 10.251], [7.132, 0.066, 8.492], [0.48, 0.57, 9.729], [5.768, 3.328, 3.682], [9.772, 7.278, 2.603], [8.91, 9.877, 0.784], [5.128, 2.347, 9.025], [6.644, 7.132, 6.715], [3.039, 1.694, 0.832], [1.51, 9.992, 7.024], [4.091, 7.337, 0.302], [0.679, 3.153, 9.535], [2.83, 0.611, 3.853], [7.444, 10.342, 5.447], [0.033, 1.55, 5.293], [4.896, 10.053, 10.344], [8.079, 5.946, 8.418], [7.506, 7.167, 0.807], [10.348, 9.578, 4.389], [4.773, 9.013, 2.794]], "Ca": [[7.777, 4.166, 5.851], [1.669, 5.057, 1.992]], "Mg": [[8.157, 2.189, 10.323], [4.451, 6.369, 2.94], [9.335, 9.002, 7.891], [1.691, 8.97, 1.594], [4.557, 5.543, 7.894], [2.464, 2.835, 6.785], [4.681, 9.187, 5.867], [1.24, 7.274, 4.868]], "O": [[4.312, 2.214, 7.474], [5.748, 0.412, 6.141], [5.873, 4.537, 1.62], [0.462, 6.476, 8.619], [6.769, 1.758, 8.984], [0.589, 8.904, 5.915], [5.918, 7.7, 3.28], [5.961, 2.855, 5.397], [6.853, 10.401, 3.742], [5.598, 10.027, 1.557], [6.546, 5.488, 7.681], [9.841, 1.956, 9.448], [0.652, 8.463, 3.254], [7.977, 6.087, 2.172], [8.136, 7.491, 7.602], [0.606, 9.805, 8.499], [3.584, 8.014, 1.973], [4.522, 4.564, 3.863], [3.735, 6.817, 9.083], [1.972, 3.99, 4.347], [8.361, 9.838, 9.581], [3.727, 5.729, 1.098], [9.162, 0.379, 4.869], [4.961, 7.562, 6.986], [7.071, 6.235, 5.167], [3.516, 4.608, 6.422], [1.177, 1.296, 6.648], [4.427, 1.299, 10.252], [6.785, 8.624, 5.518], [9.183, 4.77, 7.687], [5.868, 7.413, 0.403], [3.891, 9.654, 4.154], [7.423, 3.921, 3.523], [0.543, 4.505, 0.153], [5.691, 1.997, 2.563], [3.582, 1.746, 5.053], [8.77, 8.008, 4.004], [3.162, 9.45, 7.175], [0.638, 5.698, 6.066], [3.384, 3.316, 1.372], [0.202, 10.162, 0.795], [1.2, 3.9, 7.986], [8.558, 6.316, 10.054], [8.281, 3.73, 0.908], [2.81, 0.523, 2.08], [1.084, 0.596, 4.162], [7.91, 0.817, 1.393], [8.602, 8.354, 1.501], [1.794, 1.814, 10.023], [2.962, 6.426, 4.366], [9.882, 3.194, 5.173], [3.519, 9.023, 10.102], [4.794, 3.991, 9.623], [0.043, 5.808, 3.506], [0.512, 7.02, 1.166], [5.616, 9.623, 8.801], [8.106, 10.354, 7.083]], "Si": [[4.918, 1.773, 6.003], [7.526, 4.521, 2.02], [7.228, 7.598, 4.288], [6.602, 0.693, 2.362], [3.259, 4.896, 4.864], [4.496, 4.334, 0.754], [0.319, 5.247, 7.591]]}}, "run_times": ["melt and quench on the learned potential PET-MAD-S 1.6 (with VASP's single points, to correct its pressure), 6 runs (96 to 100 atoms): 5,513 to 8,410 s each on 4 vCPUs (AMD EPYC).", "r²SCAN+rVV10 relaxation in VASP, 6 runs (96 to 100 atoms): 219 to 503 s each on 16 vCPUs (AMD EPYC, Intel Xeon).", "r²SCAN response to a field in VASP, 4 runs (98 to 100 atoms): 443 to 1,560 s each on 16 vCPUs (AMD EPYC, Intel Xeon).", "r²SCAN+rVV10 force constants in VASP, 4 runs (98 to 100 atoms): 404 to 913 s each on 16 vCPUs (AMD EPYC, Intel Xeon).", "r²SCAN+rVV10 elastic constants in VASP, 6 runs (96 to 100 atoms): 711 to 1,433 s each on 16 vCPUs (AMD EPYC, Intel Xeon).", "HSE06 levels in VASP, 4 runs (98 to 100 atoms): 117 to 207 s each on 16 vCPUs (AMD EPYC).", "r²SCAN optical spectrum in VASP, 4 runs (98 to 100 atoms): 479 to 737 s each on 16 vCPUs (AMD EPYC)."]}